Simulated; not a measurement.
{"formula": "InGa2", "space_group": "Cmmm", "property": "orbital make-up of the electronic states", "method": {"name": "r²SCAN, with Löwdin's projections of the states", "program": "our DFT code", "known_error": "In our tests on 61 crystals, our DFT code and VASP agreed within 0.05 eV on a centre and 1 point on a share nine times in ten, but another choice of orbitals often changes a share by 10 to 60% of itself, and typically moves a centre by 0.1 eV, or by 0.3 for an early metal's d and 0.7 for a metal's p."}, "notes": ["Our DFT code projects the states on free atoms' orbitals, made orthogonal by Löwdin's method, and our own script averages over energy, so counts and shares are approximate.", "A shell's centre is the mean energy of the middle 80% of its filled states, over all its element's atoms, and its marks are the means around their 10% and 90% points. Its count includes its share of the bonds, so a formally empty shell has one too.", "Energies are from the Fermi level, and states are counted down to −17 eV. A shell may have gaps between its marks, so its centre is a mean and needn't be a level. Weight in a distant band can pull a mark far out, and the centre too.", "Densities of states are of both spins, and are converged to about 5%, except beside narrow peaks and in dips. Those at the Fermi level are averaged over about 0.1 eV, so beside a steep edge they take in its tail.", "The rest of the states lies in shells that aren't named, such as most elements' outer s, or in no orbital, as between the atoms.", "These states are calculated without spin–orbit coupling, which would split In 5p."], "values": {"filled_shells": {"In 5s": {"electrons_per_atom": 1.2, "centre_eV": -4.55, "lower_mark_eV": -9.0, "upper_mark_eV": -0.9}, "In 5p": {"electrons_per_atom": 1.6, "centre_eV": -4.17, "lower_mark_eV": -9.0, "upper_mark_eV": -0.7}, "Ga 4s": {"electrons_per_atom": 1.3, "centre_eV": -5.15, "lower_mark_eV": -9.6, "upper_mark_eV": -1.2}, "Ga 4p": {"electrons_per_atom": 1.8, "centre_eV": -3.98, "lower_mark_eV": -8.8, "upper_mark_eV": -0.6}}, "states_at_the_fermi_level_per_eV_per_atom": 0.39, "mean_states_per_eV_per_atom_in_ranges_from_the_fermi_level": {"−1.5 to 0 eV": 0.4, "−0.3 to 0 eV": 0.38, "0 to 0.3 eV": 0.38, "0 to 1.5 eV": 0.4}, "shares_at_the_fermi_level_percent": {"Ga 4p": 47, "In 5p": 21, "Ga 4s": 19, "In 5s": 11, "the rest": 2}, "states_at_the_fermi_level_per_eV_per_atom_of_its_element": {"In 5s": 0.12, "In 5p": 0.25, "Ga 4s": 0.11, "Ga 4p": 0.28}}, "structure": {"cell": {"a": 4.749, "b": 13.093, "c": 4.024}, "sites": [["In", "4i", 0, 0.33, 0], ["Ga", "2a", 0, 0, 0], ["Ga", "2c", 0.5, 0, 0.5], ["Ga", "4j", 0, 0.1436, 0.5]], "relaxed_in": "r²SCAN", "starting_structure": "a calculated one from the Alexandria database"}, "ground_state": {"method": "r²SCAN", "program": "our DFT code", "energy_above_hull_meV_per_atom": 118, "magnetic_order": "none"}, "notes_on_the_results": {"notes": ["Within 1.5 eV of the Fermi level the density of states, per eV and atom and averaged over about 0.1 eV, is highest (0.43) at the upper end of that range. Within 1.5 eV of the Fermi level it is lowest (0.37) at the lower end of that range.", "The remaining notes are on the crystal's structure and ground state.", "Another structure of this formula, one from Alexandria in space group C2/m, lies 56 meV per atom below the crystal."]}, "run_times": {"this_property": ["Our DFT code, r²SCAN single point with density of states (6 atoms, 576 k-points, 3,600-point k-mesh for the density of states): 34 s on 16 vCPUs (Intel Xeon)."]}}